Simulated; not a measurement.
{"formula": "BaGeMoO6", "space_group": "P312", "property": "refractive index and optical absorption", "method": {"name": "r²SCAN by independent particles, moved to HSE06's gap, without excitons, local fields, phonons or spin–orbit coupling", "program": "dft", "known_error": "In our tests on 54 crystals with direct gaps over 1.2 eV, it missed the refractive index measured below the gap by 3% on average, while Abbe numbers were about a quarter too high, and absorption near the edge was often only half the measured."}, "notes": ["The onsets share the error of HSE06's gap. In our tests on 25 oxides of early transition metals to which it gave 2 to 4 eV, HSE06 missed the measured gap, mostly an edge of absorption, by 0.4 eV on average, and was usually too wide.", "The remaining notes are on the crystal's structure and ground state.", "The gap in r²SCAN is typically 20 to 30% too narrow, by our tests."], "structure": {"cell": {"a": 5.135, "c": 5.71}, "sites": [["Ba", "1a", 0, 0, 0], ["Ge", "1d", "1/3", "2/3", 0.5], ["Mo", "1f", "2/3", "1/3", 0.5], ["O", "6l", 0.003, 0.3997, 0.3106]], "relaxed_in": "r²SCAN", "starting_structure": "a calculated one from the Alexandria database"}, "values": {"refractive_index_at_long_wavelengths": 2.06, "electronic_permittivity": 4.25, "refractive_index_at_589_nm": 2.14, "refractive_index_at_589_nm_by_polarisation": {"across c": 2.17, "along c": 2.07}, "birefringence_at_long_wavelengths": 0.089, "birefringence_at_589_nm": 0.104, "abbe_number": 18, "onset_of_direct_absorption_at_1_per_μm_eV": 3.71, "onset_above_band_gap_eV": 0.66, "onset_of_direct_absorption_at_10_per_μm_eV": 4.12, "direct_absorption_at_589_nm_per_μm": 0, "efficiency_of_an_ideal_solar_cell_0.5_μm_thick_by_direct_absorption_percent": 0.7}, "ground_state": {"method": "r²SCAN", "program": "dft", "energy_above_hull_meV_per_atom": 130, "magnetic_order": "none"}, "notes_on_the_results": {"notes": ["Every transition is moved up by 1.01 eV, which makes the least direct gap 3.05 eV, as in HSE06. That is also its band gap.", "The transition across r²SCAN's least direct gap, at Γ, is forbidden or nearly so: its Kane energy 2|p|²/m is under 0.01 eV. The first transition at that point whose mean Kane energy is 1 eV or more lies 1.46 eV higher.", "Direct absorption that is under 1 per μm, but can still matter in a thick piece, begins at the least direct gap of 3.05 eV.", "The polarisations' onsets lie close together: their spread, from where one reaches 1 per μm to where all do, is 0.07 eV.", "Up to 10 eV, the mean ε₂, smoothed by 0.1 eV, has peaks of 6.1 at 4.9 eV, 5.6 at 5.5 eV, 1.8 at 6.9 eV and 4.8 at 9.0 eV.", "Sunlight (AM1.5G) offers 1.6 mA/cm² above the band gap of 3.05 eV, of which a film 500 nm thick on a mirror, with no reflection at its front, absorbs 0.3. With only the radiative loss of a perfect absorber with that gap, a film's efficiency would be 0.7%."]}, "run_times": {"this_property": ["HSE06 single point with band energies (9 atoms, 81 k-points, bands at 3 k-points): 26 s on 16 vCPUs (Intel Xeon).", "r²SCAN single point with independent-particle optics (9 atoms, 150 k-points, 75-point k-mesh for the optics, 76 bands, k·p interpolation between the k-points): 40 s on 4 vCPUs (Intel Xeon).", "r²SCAN single point with independent-particle optics (9 atoms, 150 k-points, 1 k-point for the optics, 24 empty bands): 22 s on 4 vCPUs (Intel Xeon).", "Together these used 11 vCPU-minutes."]}}